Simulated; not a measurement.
{"formula": "AgZn2Cl5", "space_group": "Cmcm", "property": "electric field gradients and quadrupole couplings", "method": {"name": "r²SCAN+rVV10", "program": "dft", "known_error": "In our tests on 74 crystals, 83 quadrupole couplings of various elements lay typically 10% from the measured ones, and within 25% four times in five, though small ones can be far off."}, "notes": ["The gradients are for atoms at rest. Vzz is the tensor's principal value of largest size. A coupling is the size of eQVzz/h, for the isotope's tabulated quadrupole moment Q (Stone, IAEA, INDC(NDS)-0833, 2021). A site's number counts its element's sites in the structure's order.", "The remaining notes are on the crystal's structure and ground state.", "r²SCAN+rVV10 puts Cu's and Ag's filled d levels too high, so such a compound's gap is typically 1 to 2 eV too narrow, and can close."], "caution": "Some of these results are doubtful; see the notes after them.", "values": {"sites": {"Ag": {"Vzz_1e21_V_per_m2": 9.47, "asymmetry": 0.93}, "Zn": {"Vzz_1e21_V_per_m2": 5.22, "asymmetry": 0.8, "isotope": "67Zn", "quadrupole_coupling_size_MHz": 15.4, "highest_NQR_line_MHz": 4.21}, "Cl1": {"Vzz_1e21_V_per_m2": -8.45, "asymmetry": 0.73, "Vzz_axis": "along a", "isotope": "35Cl", "quadrupole_coupling_size_MHz": 16.7, "highest_NQR_line_MHz": 9.07}, "Cl2": {"Vzz_1e21_V_per_m2": 12.8, "asymmetry": 0.86, "Vzz_axis": "at 16° to its shortest bond (to Zn)", "isotope": "35Cl", "quadrupole_coupling_size_MHz": 25.3, "highest_NQR_line_MHz": 14.1}, "Cl3": {"Vzz_1e21_V_per_m2": -11.5, "asymmetry": 0.77, "Vzz_axis": "at 88° to its shortest bond (to Zn)", "isotope": "35Cl", "quadrupole_coupling_size_MHz": 22.6, "highest_NQR_line_MHz": 12.4}}}, "structure": {"cell": {"a": 3.645, "b": 12.91, "c": 17.449}, "sites": [["Ag", "4c", 0, -0.0066, 0.25], ["Zn", "8f", 0, 0.2511, 0.1258], ["Cl", "4c", 0, 0.3291, 0.25], ["Cl", "8f", 0, 0.0815, 0.1242], ["Cl", "8f", 0, 0.1726, 0.5724]], "relaxed_in": "r²SCAN+rVV10", "starting_structure": "a calculated one from the Alexandria database"}, "ground_state": {"method": "r²SCAN+rVV10", "program": "dft", "energy_above_hull_meV_per_atom": 70, "magnetic_order": "none"}, "notes_on_the_results": {"notes": ["By Löwdin's projections, Cl1's p orbital along the axis of Vzz holds 1.95 electrons, and the two across it 1.86 each on average; Cl2's p orbital along the axis of Vzz holds 1.76 electrons, and the two across it 1.93 each on average; Cl3's p orbital along the axis of Vzz holds 1.97 electrons, and the two across it 1.83 each on average. These counts move charge from anions to cations, so they compare only between sites with like neighbours, and to about 0.03 electron. In our tests an imbalance of under 0.2 electron followed the gradient poorly.", "Where the asymmetry is near 1, Vzz's sign and axis say little."]}, "run_times": {"this_property": ["r²SCAN+rVV10 single point with electric field gradients (16 atoms, 120 k-points): 19 s on 16 vCPUs (Intel Xeon).", "r²SCAN+rVV10 single point (16 atoms, 120 k-points): 22 s on 16 vCPUs (Intel Xeon).", "Together these used 11 vCPU-minutes."]}}